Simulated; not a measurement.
{"material": "amorphous Ge₄₉Si₈Te₂₉Se₁₄", "nominal_atomic_percent": {"Ge": 49.0, "Se": 14.0, "Si": 8.0, "Te": 29.0}, "how_its_cells_were_made": "A learned potential (a NEP) cooled 6 melts of about 100 atoms (starting temperature 1200 K) at 0.7 K/ps, under 0.3 GPa, and another, PET-MAD, annealed them. VASP, in r²SCAN+rVV10 without spin, then relaxed each glass's atoms and volume at 0 K. The melts were cooled under a load, which was chosen to bring six trial glasses near their measured densities. So fast a quench leaves more disorder than a real glass has, and the composition may really crystallise or unmix.", "cell": "Number 5 of 6. One cell's values scatter about the glass's.", "atoms_in_the_cell": {"Ge": 49, "Se": 14, "Si": 8, "Te": 29}, "structure": {"method": "A learned potential's quench, last relaxed in r²SCAN+rVV10 by our DFT code.", "cubic_cell_side_angstrom": 14.053, "positions_angstrom": {"Ge": [[5.19, 13.36, 13.57], [8.4, 4.39, 8.03], [11.6, 3.58, 3.03], [11.24, 4.81, 5.16], [2.38, 2.01, 12.55], [3.81, 9.67, 4.13], [9.38, 0.93, 9.66], [8.57, 12.44, 6.69], [1.31, 5.37, 3.32], [2.24, 11.95, 6.26], [3.22, 3.94, 2.15], [2.85, 0.14, 0.06], [6.65, 1.59, 12.23], [9.32, 12.12, 12.31], [1.07, 7.1, 11.64], [2.94, 4.21, 13.67], [8.96, 4.45, 10.85], [7.67, 3.55, 3.02], [7.87, 12.99, 10.49], [12.55, 4.34, 7.22], [13.21, 7.5, 10.05], [12.94, 3.78, 12.8], [9.5, 8.36, 10.39], [11.85, 12.33, 11.82], [7.51, 7.65, 7.02], [4.5, 13.19, 6.8], [7.19, 10.48, 0.96], [5.33, 6.73, 1.54], [3.04, 9.5, 10.1], [11.62, 4.71, 0.77], [4.36, 13.77, 9.32], [11.61, 8.79, 6.88], [0.25, 3.08, 5.83], [3.81, 1.9, 10.49], [13.2, 10.3, 11.98], [0.5, 10.16, 0.07], [6.38, 11.8, 5.81], [0.76, 5.33, 13.3], [5.75, 9.34, 5.64], [4.48, 5.32, 11.93], [8.61, 0.83, 6.42], [10.04, 8.0, 3.27], [8.03, 5.13, 13.13], [0.87, 12.7, 0.28], [0.04, 6.44, 7.2], [7.02, 1.58, 4.63], [14.03, 1.72, 11.81], [11.33, 2.69, 8.68], [13.73, 10.38, 3.4]], "Se": [[10.25, 1.55, 3.26], [2.81, 11.8, 3.82], [9.57, 9.34, 5.41], [8.65, 9.95, 13.19], [7.49, 1.84, 8.32], [9.51, 5.95, 0.81], [10.46, 10.34, 9.2], [9.12, 2.19, 11.79], [2.43, 3.0, 8.87], [11.74, 8.34, 11.96], [1.08, 0.82, 6.22], [5.62, 3.53, 10.63], [1.98, 13.29, 9.59], [4.93, 11.09, 0.61]], "Si": [[10.34, 11.56, 5.29], [11.58, 13.91, 2.42], [10.27, 12.05, 3.0], [1.16, 1.12, 8.49], [13.29, 13.83, 12.99], [8.18, 12.34, 2.04], [13.19, 1.41, 9.57], [8.41, 11.31, 8.82]], "Te": [[0.33, 9.99, 9.58], [6.43, 3.33, 0.23], [6.35, 7.08, 12.42], [14.0, 13.07, 2.81], [3.07, 6.57, 9.97], [11.37, 10.06, 1.89], [13.49, 6.57, 1.16], [2.1, 5.02, 6.04], [5.24, 12.06, 11.16], [10.13, 6.77, 8.22], [11.65, 4.91, 10.83], [8.65, 5.12, 5.21], [0.01, 2.78, 3.17], [5.33, 4.88, 3.62], [7.21, 8.49, 2.67], [2.92, 7.9, 2.47], [4.72, 1.62, 5.9], [8.5, 13.88, 0.1], [6.69, 9.47, 8.95], [12.81, 11.42, 5.87], [12.7, 7.07, 4.85], [11.21, 1.18, 6.42], [5.99, 5.6, 7.81], [3.42, 1.29, 2.35], [12.18, 13.14, 9.37], [6.29, 13.27, 3.48], [3.14, 9.35, 6.78], [11.79, 1.16, 0.34], [2.58, 8.96, 12.86]]}}, "density": {"method": "The volume that VASP's r²SCAN+rVV10 gave after the learned potential's quench.", "known_error": "It was about 4% under the measured density in 32 chalcogenide glasses and films.", "g_per_cm3": 5.14}, "thermal_conductivity": {"method": "Calculated by the harmonic theory of Allen and Feldman, in r²SCAN+rVV10 without spin, by our plane-wave PAW DFT code. That relaxed the cell's atoms again at its volume, to 0.003 eV/Å, and found its force constants by perturbation theory, at 300 eV and Γ. They were interpolated to 4×4×4 wavevectors. The long-ranged forces of the Born charges are left out in this cell, where the filled and empty levels at that k-point, which may be a defect's, lie within 0.5 eV, and the levels there are smeared by 0.05 eV. A mode's diffusivity sums its couplings to the others by the heat flux, and we gave that sum's delta function a Gaussian's standard deviation of 0.4 meV, which is four spacings of the lower half of the modes. The modes have Bose–Einstein statistics, and the structure is frozen at every temperature. Anharmonicity, the long free paths of sound waves, any electrons' heat and a film's interfaces are left out.", "known_error": "It usually reads low, and it failed its check on changes. For about 35 chalcogenide glasses and films at room temperature, it gave a median of about 0.75 of the measured value, and 0.6 to 1.15 for eight in ten. Most bulk selenides read about 0.7, as did Ge₂Sb₂Te₅, the best-measured film, while one laboratory's films and two Te-rich glasses mostly read high. It followed the changes among bulk Ge–Ga–Se glasses, but among like tellurides it did worse than assuming none. Other temperatures are unchecked, and many such glasses soften or crystallise below 600 K.", "at_300_k_w_per_m_k": 0.182, "along_x_y_and_z_at_300_k_w_per_m_k": [0.187, 0.175, 0.185], "by_temperature_w_per_m_k": {"100 K": 0.165, "150 K": 0.175, "200 K": 0.179, "250 K": 0.181, "300 K": 0.182, "400 K": 0.183, "500 K": 0.184, "600 K": 0.184}}, "run_times": ["r²SCAN+rVV10 relaxation, perturbation theory and Allen–Feldman sums in our DFT code (100 atoms): 835 s on 16 vCPUs (AMD EPYC)."]}